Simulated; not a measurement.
{"formula": "Nb2PdCu", "space_group": "P4/mmm", "property": "Bader charges", "method": {"name": "r²SCAN, with Bader's analysis of the density", "program": "our DFT code", "known_error": "In our tests on over 100 crystals, our DFT code's and VASP's mean charges of an element differed by 0.01 e in the median, and by about 0.3 e at most, in perchlorates, where our DFT code's match a calculation with all the electrons."}, "notes": ["A Bader charge is not an oxidation state: in a salt it's usually smaller, and in an alloy it also counts how the atoms share the space.", "Our own script averages the atoms' charges, and gives any maximum of the density on a bond between two like atoms of a non-metal or metalloid to those atoms.", "Electrons between the atoms, as in an electride, count as an atom's unless the density has a maximum there."], "structure": {"cell": {"a": 3.892, "c": 4.084}, "sites": [["Nb", "2e", 0, 0.5, 0.5], ["Pd", "1a", 0, 0, 0], ["Cu", "1c", 0.5, 0.5, 0]], "relaxed_in": "r²SCAN", "starting_structure": "a calculated one from the Alexandria database"}, "values": {"mean_charges_e": {"Nb": 0.77, "Pd": -1.05, "Cu": -0.48}, "mean_basin_volumes_Å3": {"Nb": 14.8, "Pd": 18.4, "Cu": 13.9}}, "ground_state": {"method": "r²SCAN", "program": "our DFT code", "energy_above_hull_meV_per_atom": 69, "magnetic_order": "none"}, "run_times": {"this_property": ["Our DFT code, r²SCAN single point with Bader charges (4 atoms, 3,380 k-points): 15 s on 4 vCPUs (AMD EPYC)."]}}